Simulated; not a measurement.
{"formula": "Cr2PaTiO8", "space_group": "I-4m2", "property": "orbital make-up of the electronic states", "method": {"name": "r²SCAN+U (U = 1 eV on Cr and 1.4 eV on Ti), with Löwdin's projections of the states", "program": "our DFT code", "known_error": "In our tests on eleven compounds of Cr to Ni, VASP's U, which acts on other orbitals than our DFT code's, gave the d states 1 to 9 points more of the valence edge, in one made the lowest empty state another band's, and moved the d states' centre up by up to 0.4 eV and the anion's p down by up to 0.6 in the five where those were compared, while another choice of orbitals often changes a share by 10 to 60% of itself."}, "notes": ["Our DFT code projects the states on free atoms' orbitals, made orthogonal by Löwdin's method, and our own script averages over energy, so counts and shares are approximate.", "A shell's centre is the mean energy of the middle 80% of its filled states, over all its element's atoms, and its marks are the means around their 10% and 90% points. Its count includes its share of the bonds, so a formally empty shell has one too.", "What a shell has below the lowest energy that is counted, as in the 2s bands of N, O and F, is left out, so its count can be short.", "Energies are from the valence-band top, and states are counted down to −12 eV. A shell may have gaps between its marks, so its centre is a mean and needn't be a level. Weight in a distant band can pull a mark far out, and the centre too.", "The U lowers the filled states of the shell that it acts on and raises the empty ones, so these figures depend on its size.", "In reality the 5f states of Pa are much changed by spin–orbit coupling and by correlation, which are left out, so their figures are only a rough guide.", "The shares of the highest filled and the lowest empty state are means over any states that are degenerate with them. Those within 0.3 eV can differ, since a flatter band nearby can outweigh that state.", "The rest of the states lies in shells that aren't named, such as most elements' outer s, or in no orbital, as between the atoms. Most metals' empty p shells aren't projected on, so their neighbours' counts and shares take in part of that weight.", "The d shell of Pa is wide enough to take in part of the neighbours' states, so its weight in the filled states can be too high.", "The remaining notes are on the crystal's structure and ground state.", "Few compounds of Pa have been made, so a missing competing phase is likelier than usual.", "In our tests on oxides, the gap in r²SCAN with a U missed measured ones by 0.5 eV on average, and was about as often too wide as too narrow.", "r²SCAN+U can choose the wrong magnetic order, or give one to a crystal that really has none."], "caution": "The crystal's structure or ground state is in some doubt; see the notes after the results.", "structure": {"cell": {"a": 6.65, "c": 6.493}, "sites": [["Cr", "2a", 0, 0, 0], ["Cr", "2c", 0, 0.5, 0.25], ["Pa", "2b", 0, 0, 0.5], ["Ti", "2d", 0, 0.5, 0.75], ["O", "8i", 0.1955, 0, 0.1834], ["O", "8i", 0.3227, 0, 0.5314]], "relaxed_in": "r²SCAN+U (U = 1 eV on Cr and 1.4 eV on Ti)", "starting_structure": "a calculated one from the Alexandria database"}, "values": {"filled_shells": {"Cr 3d": {"electrons_per_atom": 4.0, "centre_eV": -3.2, "lower_mark_eV": -6.0, "upper_mark_eV": -0.3}, "Pa 6d": {"electrons_per_atom": 1.5, "centre_eV": -4.91, "lower_mark_eV": -6.3, "upper_mark_eV": -2.7}, "Pa 5f": {"electrons_per_atom": 1.5, "centre_eV": -3.34, "lower_mark_eV": -5.4, "upper_mark_eV": -1.2}, "Ti 3d": {"electrons_per_atom": 1.8, "centre_eV": -4.44, "lower_mark_eV": -6.1, "upper_mark_eV": -1.5}, "O 2p": {"electrons_per_atom": 4.8, "centre_eV": -3.93, "lower_mark_eV": -6.0, "upper_mark_eV": -1.9}}, "shares_within_0.3_eV_of_the_valence_band_top_percent": {"Cr 3d": 59, "O 2p": 32, "Pa 5f": 3, "Ti 3d": 2, "Pa 6d": 1, "the rest": 3}, "shares_within_0.3_eV_of_the_conduction_band_bottom_percent": {"Cr 3d": 38, "Ti 3d": 34, "O 2p": 16, "Pa 5f": 6, "Pa 6d": 1, "the rest": 6}, "shares_of_the_highest_filled_state_percent": {"Cr 3d": 51, "O 2p": 43, "Ti 3d": 3, "Pa 5f": 2, "the rest": 2}, "shares_of_the_lowest_empty_state_percent": {"Ti 3d": 57, "Cr 3d": 28, "O 2p": 9, "Pa 6d": 1, "the rest": 6}, "other_spins_edge_below_the_valence_band_top_eV": 1.39, "other_spins_edge_above_the_conduction_band_bottom_eV": 0.42, "top_and_bottom_have_opposite_spins": false}, "ground_state": {"method": "r²SCAN+U", "program": "our DFT code", "energy_above_hull_meV_per_atom": 267, "magnetic_order": "ferromagnetic"}, "notes_on_the_results": {"notes": ["The remaining notes are on the crystal's structure and ground state.", "The gap depends on the magnetic order: on the k-points of the final runs in r²SCAN+U, an order with opposed spins at +6.0 meV per Cr has a gap about 0.3 eV wider than the given order's.", "The electrons with a U may settle in several states, and this is the lowest that a search found in this cell."]}, "run_times": {"this_property": ["Our DFT code, r²SCAN+U single point with density of states (12 atoms, 6×6×6 k-mesh, 12×12×12 k-mesh for the density of states, spin-polarised): 40 s on 16 vCPUs (Intel Xeon)."]}}